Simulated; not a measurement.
{"formula": "LiScP2S6", "space_group": "P-31c", "property": "relaxed structure and formation energy", "method": {"name": "r²SCAN+rVV10", "program": "dft", "known_error": "On layered crystals in our tests, it missed measured formation enthalpies by 0.08 eV per atom and volumes by 1.9% on average. Its competing phases and elements may have used any of our builds. Put on one zero, their energies agreed within 0.13 meV per atom in nine of ten, but about one magnetic run in fifty ended in another state."}, "notes": ["A learned potential took the relaxation's first steps, and DFT finished it. No distortion of lower symmetry was looked for, except any that an order of spins or orbitals brings, so the crystal may be unstable against one.", "The hull is built from a list of measured and predicted phases of these elements, in the same method. Most of those were relaxed by a learned potential and then loosely by DFT, which in a few left the potential's cell as it was.", "In our tests the cohesive energies of 22 transition metals missed by 0.4 eV per atom on average, and a compound carries its elements' errors in proportion.", "Through its 6 S, Li shares edges with 3 Sc, and corners with 6 P. Through its 6 S, Sc shares edges with 3 Li, and corners with 6 P. Through its 3 S, P shares corners with 3 Li and 3 Sc.", "Our list of phases has no other structure of this formula, so none was compared.", "The gap in r²SCAN+rVV10 is typically 20 to 30% too narrow, by our tests."], "values": {"formation_energy_eV_per_atom": -1.019, "energy_above_hull_meV_per_atom": 0, "cohesive_energy_eV_per_atom": 4.16, "band_gap_eV": 2.34, "gap_is_direct": false, "least_direct_gap_eV": 2.45, "density_g_per_cm3": 2.45, "volume_Å3_per_atom": 20.78, "magnetic_order": "none", "dimensions_of_bonding": 2, "is_polar": false, "nearest_neighbours_Å": {"P–S": 2.03, "Sc–S": 2.6, "Li–S": 2.68}, "neighbours": {"Li": "6 S at 2.68 Å [LiS₆ octahedron, angles 87 to 94°]", "Sc": "6 S at 2.60 Å [ScS₆ octahedron, angles 85 to 98°]", "P": "3 S at 2.03 Å and 1 P at 2.19 Å", "S": "1 P at 2.03 Å, 1 Sc at 2.60 Å and 1 Li at 2.68 Å"}, "shortest_distances_of_other_pairs_Å": {"Li–Sc": 3.53}, "lowest_mixture_of_other_formulas": [{"formula": "ScPS4", "space_group": "P-1", "share_of_atoms": 0.6, "formation_energy_eV_per_atom": -1.094, "structure_is_from": "the Materials Project"}, {"formula": "Li4P2S6", "space_group": "P-3m1", "share_of_atoms": 0.3, "formation_energy_eV_per_atom": -1.036}, {"formula": "PS", "space_group": "P2_1/c", "share_of_atoms": 0.1, "formation_energy_eV_per_atom": -0.182, "structure_is_by_analogy": true}], "energy_above_that_mixture_meV_per_atom": -34}, "structure": {"cell": {"a": 6.107, "c": 12.87}, "sites": [["Li", "2c", "1/3", "2/3", 0.25], ["Sc", "2a", 0, 0, 0.25], ["P", "4f", "1/3", "2/3", 0.6651], ["S", "12i", 0.0183, 0.3403, 0.6236]], "relaxed_in": "r²SCAN+rVV10", "before_relaxation": {"source": "a guess, made by putting other elements into another crystal's structure, and relaxing or resizing it with learned potentials", "space_group": "P-31c", "cell": {"a": 6.132, "c": 13.499}, "sites": [["Li", "2c", "1/3", "2/3", 0.25], ["Sc", "2a", 0, 0, 0.25], ["P", "4f", "1/3", "2/3", 0.6685], ["S", "12i", 0.0215, 0.3409, 0.6287]]}}, "notes_on_the_results": {"notes": ["The strongest bonds, judged by their lengths, form layers, and the shortest contact between those is S–S at 3.77 Å.", "The formation energy is relative to bcc Li, hcp Sc (ferromagnetic in r²SCAN+rVV10, unlike the real metal; the moments lower that metal by about 40 meV per Sc atom), black P (measured enthalpies usually start from red P or else from white P, which lies higher) and orthorhombic S₈.", "The PS in the mixture lies 24 meV per atom below a measured form, which is in space group C2/c (COD 2106562).", "The relaxed crystal is itself among the listed phases, one built by analogy with a form of AgScP₂S₆.", "No moments survive from a start with parallel spins.", "The band gap is indirect, from M to a point near k = (0.35, 0.3, 0.09). The least direct gap lies at a point near k = (0.35, 0.25, 0.01). Here k is in the reciprocal axes of the conventional cell."]}, "run_times": {"relaxation_and_ground_state": ["The learned potential PET-MAD, first guess at the structure, which DFT may not use (20 atoms): 11 s on 4 vCPUs (Intel Xeon).", "r²SCAN+rVV10 single point (20 atoms, 32 k-points, spin-polarised): 13 s on 4 vCPUs (AMD EPYC).", "r²SCAN+rVV10 relaxation, 2 runs (20 atoms): 9 s (108 k-points, 2 steps) and 13 s (32 k-points, 8 steps) on 16 vCPUs (Intel Xeon).", "r²SCAN+rVV10 single point with band energies, 3 runs (20 atoms, 32 k-points): from 9 s (bands at 39 k-points) to 28 s (bands at 53 k-points) on 16 vCPUs, summing to 46 s.", "Together these used 20 vCPU-minutes."]}}